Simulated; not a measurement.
{"formula": "Ba2SnS4", "space_group": "P2_1/c", "property": "Bader charges", "method": {"name": "r²SCAN+rVV10, with Bader's analysis of the density", "program": "our DFT code", "known_error": "In our tests on over 100 crystals, our DFT code's and VASP's mean charges of an element differed by 0.01 e in the median, and by about 0.3 e at most, in perchlorates, where our DFT code's match a calculation with all the electrons."}, "notes": ["Sites are numbered by element in the order of the structure's list, and are given only where an element's atoms differ by 0.05 e or more.", "A Bader charge is not an oxidation state: in a salt it's usually smaller, and in an alloy it also counts how the atoms share the space.", "Our own script averages the atoms' charges, and gives any maximum of the density on a bond between two like atoms of a non-metal or metalloid to those atoms.", "The values leave out spin–orbit coupling.", "The remaining notes are on the crystal's structure and ground state.", "The gap in r²SCAN+rVV10 is typically 20 to 30% too narrow, by our tests."], "structure": {"cell": {"a": 8.544, "b": 8.49, "c": 11.996, "beta": 112.61}, "sites": [["Ba", "4e", 0.0434, 0.2016, 0.3518], ["Ba", "4e", 0.4288, 0.1264, 0.1652], ["Sn", "4e", 0.299, 0.6871, 0.9901], ["S", "4e", 0.0885, 0.6143, 0.4421], ["S", "4e", 0.2425, 0.0166, 0.6088], ["S", "4e", 0.2712, 0.598, 0.7943], ["S", "4e", 0.4291, 0.1931, 0.9025]], "relaxed_in": "r²SCAN+rVV10", "starting_structure": "a calculated one from the Materials Project"}, "values": {"mean_charges_e": {"Ba": 1.52, "Sn": 1.54, "S": -1.14}, "charges_of_unlike_sites_e": {"S1": -1.11, "S2": -1.14, "S3": -1.17, "S4": -1.16}, "mean_basin_volumes_Å3": {"Ba": 27.2, "Sn": 17.8, "S": 32.1}}, "ground_state": {"method": "r²SCAN+rVV10", "program": "our DFT code", "energy_above_hull_meV_per_atom": 0, "magnetic_order": "none"}, "run_times": {"this_property": ["Our DFT code, r²SCAN+rVV10 single point with Bader charges (28 atoms, 60 k-points): 21 s on 16 vCPUs (AMD EPYC)."]}}